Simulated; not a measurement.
{"formula": "Li2SO4·H2O", "space_group": "P2_1", "property": "relaxed structure and ground state", "method": {"name": "rVV10", "program": "VASP 6.6.1", "in_general": "The crystal is relaxed with density functional theory in VASP, a plane-wave PAW code, using rVV10, a nonlocal van der Waals functional, with spin. DFT starts from a learned potential's guess (PET-MAD or PET-OMat) where that lies near the starting structure, and from the starting structure too where the guess goes far. A few collinear magnetic orders are tried wherever a moment survives, and the relaxation keeps the starting symmetry unless such an order lowers it. All this is at 0 K, for perfectly ordered crystals, without zero-point energy, spin–orbit coupling or a Hubbard U. VASP gives the energies, forces and stresses, and our own optimiser moves the atoms and the cell, with the stress corrected for the finite cutoff."}, "structure": {"cell": {"a": 5.451, "b": 4.82, "c": 8.151, "beta": 107.04}, "sites": [["Li", "2a", 0.0578, 0, 0.3954], ["Li", "2a", 0.196, 0.507, 0.0082], ["H", "2a", 0.4722, 0.9055, 0.3141], ["H", "2a", 0.4957, 0.6489, 0.5465], ["S", "2a", 0.2119, 0.0086, 0.7925], ["O", "2a", 0.0561, 0.1191, 0.6211], ["O", "2a", 0.1094, 0.1272, 0.93], ["O", "2a", 0.1846, 0.6979, 0.7912], ["O", "2a", 0.4137, 0.9744, 0.4098], ["O", "2a", 0.4855, 0.0904, 0.8241]], "relaxed_in": "rVV10", "starting_structure": "a measured one from the Crystallography Open Database", "before_relaxation": {"space_group": "P2_1", "cell": {"a": 5.454, "b": 4.857, "c": 8.173, "beta": 107.37}, "sites": [["Li", "2a", 0.0609, 0, 0.3943], ["Li", "2a", 0.1967, 0.5103, 0.0062], ["H", "2a", 0.4673, 0.9042, 0.3082], ["H", "2a", 0.4955, 0.643, 0.5634], ["S", "2a", 0.2076, 0.0134, 0.7922], ["O", "2a", 0.0662, 0.1273, 0.6217], ["O", "2a", 0.1003, 0.1364, 0.9217], ["O", "2a", 0.169, 0.7148, 0.7896], ["O", "2a", 0.4127, 0.9854, 0.397], ["O", "2a", 0.478, 0.0844, 0.8297]]}}, "values": {"volume_Å3_per_atom": 10.24, "density_g_per_cm3": 2.08, "formation_energy_eV_per_atom": -1.704, "band_gap_eV": 5.47, "least_direct_gap_eV": 5.48, "magnetic_order": "none"}, "measured": ["Measured at an unlisted temperature: a = 5.454 Å, b = 4.857 Å, c = 8.173 Å and β = 107.37° (Smith et al., The Journal of Chemical Physics, 1968; COD 1008190). The relaxed volume is 0.9% smaller. In the measured cell, the relaxed fractional coordinates put every atom within 0.15 Å of its measured place."], "notes_on_the_results": {"notes": ["Relaxed Li₂SO₄·H₂O: space group P2_1, 20 atoms in the primitive cell, 10.24 Å³ per atom, 2.08 g/cm³", "Neighbours: Li1 and Li2 have 4 O at 1.91 to 1.98 Å [LiO₄ tetrahedron, angles 102 to 122°]. H1 and H2 have 1 O at 0.98 to 0.99 Å, and face 1 O at 1.90 to 1.94 Å (O–H···O 148 to 157°). S has 4 O (1 at 1.49 and 3 at 1.50 Å). O1, O2 and O3 have 1 S at 1.50 Å and 2 Li at 1.93 to 1.98 Å. O4 has 2 H at 0.98 and 0.99 Å (109° apart) and 1 Li at 1.91 Å. O5 has 1 S at 1.49 Å and 1 Li at 1.91 Å. The shortest Li–Li distance is 3.12 Å.", "Formation energy: −1.704 eV per atom, from bcc Li (space group Im-3m), H₂ molecules, orthorhombic S₈ (space group Fddd) and O₂ molecules.", "Magnetism: no moments survive from a start with parallel spins.", "Band gap (rVV10): 5.47 eV, indirect, from a point near k = (0, 0.43, 0) to Γ. The least direct gap is 5.48 eV, at Γ. Here k is in the reciprocal axes of the conventional cell."]}, "run_times": {"this_calculation": ["VASP, rVV10 single point, 2 runs (20 atoms): 37 s (24 k-points, spin-polarised, light settings) and 63 s (90 k-points) on 32 vCPUs (Intel Xeon).", "The learned potential PET-OMat, finite-difference Hessian to precondition DFT's relaxation (20 atoms): 16 s on 4 vCPUs (AMD EPYC).", "VASP, rVV10 relaxation (20 atoms, 24 k-points, 4 steps): 96 s on 32 vCPUs (AMD EPYC).", "VASP, rVV10 single point with band energies (20 atoms, 48 k-points, bands at 128 k-points): 1.8 min on 32 vCPUs (AMD EPYC).", "Together these used 2.7 vCPU-hours."]}}